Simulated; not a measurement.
{"formula": "In3Sn", "space_group": "I4/mmm", "property": "orbital make-up of the electronic states", "method": {"name": "r²SCAN, with Löwdin's projections of the states", "program": "our DFT code", "known_error": "In our tests on 61 crystals, our DFT code and VASP agreed within 0.05 eV on a centre and 1 point on a share nine times in ten, but another choice of orbitals often changes a share by 10 to 60% of itself, and typically moves a centre by 0.1 eV, or by 0.3 for an early metal's d and 0.7 for a metal's p."}, "notes": ["Our DFT code projects the states on free atoms' orbitals, made orthogonal by Löwdin's method, and our own script averages over energy, so counts and shares are approximate.", "A shell's centre is the mean energy of the middle 80% of its filled states, over all its element's atoms, and its marks are the means around their 10% and 90% points. Its count includes its share of the bonds, so a formally empty shell has one too.", "Energies are from the Fermi level, and states are counted down to −17 eV. A shell may have gaps between its marks, so its centre is a mean and needn't be a level. Weight in a distant band can pull a mark far out, and the centre too.", "Densities of states are of both spins, and are converged to about 5%, except beside narrow peaks and in dips. Those at the Fermi level are averaged over about 0.1 eV, so beside a steep edge they take in its tail.", "The rest of the states lies in shells that aren't named, such as most elements' outer s, or in no orbital, as between the atoms.", "These states are calculated without spin–orbit coupling, which would split In 5p and Sn 5p.", "The remaining notes are on the crystal's structure and ground state.", "r²SCAN puts grey tin, the reference for Sn, about 0.1 eV per atom too far below white tin, the metal (against the real difference in Mehl et al., arXiv:2010.07168). So a metal's formation energy can be about 0.1 eV too high for each Sn atom, as our fit to measured intermetallics also finds, with a wide scatter. That changes its energy above the hull only where elemental Sn is a competing phase."], "values": {"filled_shells": {"In 5s": {"electrons_per_atom": 1.4, "centre_eV": -4.42, "lower_mark_eV": -8.4, "upper_mark_eV": -0.9}, "In 5p": {"electrons_per_atom": 1.7, "centre_eV": -3.83, "lower_mark_eV": -8.6, "upper_mark_eV": -0.6}, "Sn 5s": {"electrons_per_atom": 1.6, "centre_eV": -6.45, "lower_mark_eV": -9.4, "upper_mark_eV": -1.9}, "Sn 5p": {"electrons_per_atom": 2.3, "centre_eV": -3.09, "lower_mark_eV": -7.1, "upper_mark_eV": -0.5}}, "states_at_the_fermi_level_per_eV_per_atom": 0.45, "mean_states_per_eV_per_atom_in_ranges_from_the_fermi_level": {"−1.5 to 0 eV": 0.46, "−0.3 to 0 eV": 0.45, "0 to 0.3 eV": 0.47, "0 to 1.5 eV": 0.48}, "shares_at_the_fermi_level_percent": {"In 5p": 44, "Sn 5p": 25, "In 5s": 24, "Sn 5s": 4, "the rest": 3}, "states_at_the_fermi_level_per_eV_per_atom_of_its_element": {"In 5s": 0.14, "In 5p": 0.26, "Sn 5s": 0.076, "Sn 5p": 0.46}}, "structure": {"cell": {"a": 4.702, "c": 9.628}, "sites": [["In", "2a", 0, 0, 0], ["In", "4d", 0, 0.5, 0.25], ["Sn", "2b", 0, 0, 0.5]], "relaxed_in": "r²SCAN", "starting_structure": "a calculated one from the Alexandria database"}, "ground_state": {"method": "r²SCAN", "program": "our DFT code", "energy_above_hull_meV_per_atom": 76, "magnetic_order": "none"}, "notes_on_the_results": {"notes": ["Within 1.5 eV of the Fermi level the density of states, per eV and atom and averaged over about 0.1 eV, is highest (0.53) at the lower end of that range. Within 1.5 eV of the Fermi level it is lowest (0.41) at −0.75 eV."]}, "run_times": {"this_property": ["Our DFT code, r²SCAN single point with density of states (4 atoms, 9×9×9 k-mesh, 16×16×16 k-mesh for the density of states): 38 s on 4 vCPUs (Intel Xeon)."]}}